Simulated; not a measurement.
{"formula": "YPd2", "space_group": "Cmcm", "property": "relaxed structure and formation energy", "method": {"name": "r²SCAN", "program": "dft", "known_error": "On alloys and other crystals with few anions or none in our tests, it missed measured formation enthalpies by 0.05 eV per atom and volumes by 1.5% on average. Its competing phases and elements may have used any of our builds. Put on one zero, their energies agreed within 0.13 meV per atom in nine of ten, but about one magnetic run in fifty ended in another state."}, "notes": ["A learned potential took the relaxation's first steps, and DFT finished it. No distortion of lower symmetry was looked for, except any that an order of spins or orbitals brings, so the crystal may be unstable against one.", "The hull is built from a list of measured and predicted phases of these elements, in the same method. Most of those were relaxed by a learned potential and then loosely by DFT, which in a few left the potential's cell as it was.", "In our tests the cohesive energies of 22 transition metals missed by 0.4 eV per atom on average, and a compound carries its elements' errors in proportion.", "The states at the Fermi level are averaged over about 0.1 eV.", "A label such as Pd1 counts that element's sites, in the structure's order.", "The formation energy is relative to hcp Y (ferromagnetic in r²SCAN, unlike the real metal; the moments lower that metal by about 40 meV per Y atom) and fcc Pd (ferromagnetic in r²SCAN, unlike the real metal; the moments lower that metal by about 10 meV per Pd atom)."], "structure": {"cell": {"a": 3.883, "b": 13.5, "c": 4.297}, "sites": [["Y", "4c", 0, 0.1033, 0.25], ["Pd", "4c", 0, 0.4205, 0.25], ["Pd", "4c", 0, 0.7554, 0.25]], "relaxed_in": "r²SCAN", "before_relaxation": {"source": "a calculated one from the Alexandria database", "space_group": "Cmcm", "cell": {"a": 3.919, "b": 13.573, "c": 4.339}, "sites": [["Y", "4c", 0, 0.1029, 0.25], ["Pd", "4c", 0, 0.4211, 0.25], ["Pd", "4c", 0, 0.7557, 0.25]]}}, "values": {"formation_energy_eV_per_atom": -0.846, "energy_above_hull_meV_per_atom": 68, "cohesive_energy_eV_per_atom": 4.95, "band_gap_eV": 0.0, "states_at_fermi_level_per_eV_per_atom": 0.37, "unenhanced_sommerfeld_coefficient_mJ_per_K2_per_mol_of_atoms": 0.88, "density_g_per_cm3": 8.9, "volume_Å3_per_atom": 18.77, "magnetic_order": "none", "dimensions_of_bonding": 3, "is_polar": false, "nearest_neighbours_Å": {"Y–Pd": 2.83}, "neighbours": {"Y": "10 Pd at 2.83 to 3.14 Å and 2 Y at 3.52 Å", "Pd1": "6 Y (4 at 2.91 and 2 at 3.14 Å) and 6 Pd (2 at 2.96, 2 at 3.04 and 2 at 3.20 Å) [cuboctahedron]", "Pd2": "4 Y (2 at 2.83 and 2 at 2.87 Å) and 8 Pd (4 at 2.90, 2 at 2.96 and 2 at 3.20 Å) [cuboctahedron]"}, "lowest_mixture_of_other_formulas": [{"formula": "Y3Pd5", "space_group": "Cmcm", "share_of_atoms": 0.667, "formation_energy_eV_per_atom": -0.93, "structure_is_from": "Alexandria"}, {"formula": "YPd3", "space_group": "Pm-3m", "share_of_atoms": 0.333, "formation_energy_eV_per_atom": -0.883, "structure_is_from": "the Materials Project"}], "energy_above_that_mixture_meV_per_atom": 68}, "notes_on_the_results": {"notes": ["Another structure of this formula, one built by analogy with a form of YPt₂, in space group Fd-3m, lies 39 meV per atom above the crystal.", "No lower state came from starting with parallel or opposed spins."]}, "run_times": {"relaxation_and_ground_state": ["The learned potential PET-MAD, first guess at the structure, which DFT may not use (6 atoms): 13 s on 4 vCPUs (Intel Xeon).", "r²SCAN single point, 10 runs: from 8 s (6 atoms, 288 k-points, light settings) to 30 s (12 atoms, 144 k-points, spin-polarised, light settings) on 4 vCPUs (Intel Xeon), summing to 2.7 min.", "r²SCAN single point, 2 runs (12 atoms, 144 k-points, spin-polarised, light settings): 6 to 10 s each on 16 vCPUs.", "r²SCAN relaxation (6 atoms, 400 k-points, 6 steps): 14 s on 16 vCPUs (Intel Xeon).", "r²SCAN single point with band energies (6 atoms, 400 k-points, bands at 316 k-points): 9 s on 16 vCPUs (Intel Xeon).", "Together these used 22 vCPU-minutes."]}}